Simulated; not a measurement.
{"formula": "TlCrPa2O8", "space_group": "Cmmm", "property": "magnetic ground state among collinear orders", "method": {"name": "r²SCAN", "program": "dft", "known_error": "On insulators without a U in our tests, it told rightly whether a magnet has a net moment or is an antiferromagnet in 124 of 135, missed measured ordered moments by 0.4 μB on average, and gave an order to 9 of 22 that really have none. Its competing phases and elements may have used any of our builds. Put on one zero, their energies agreed within 0.13 meV per atom in nine of ten, but about one magnetic run in fifty ended in another state."}, "notes": ["The moments are spins alone, and a site's is that within a sphere whose radius is about 0.4 of its atom's shortest bond.", "The values with spin–orbit coupling rest on a further run, with no atom moved and the spins started along c. All the others leave it out.", "Few compounds of Pa have been made, so a missing competing phase is likelier than usual."], "caution": "Some of these results are doubtful; see the notes after them.", "values": {"magnetic_order": "antiferromagnetic", "kind_of_order_is_decided_in_this_method": true, "net_moment_μB_per_formula_unit": 0.0, "site_moments_μB": {"Cr": [2.44, -2.44]}, "with_spin_orbit": {"sizes_of_spin_moments_μB": {"Cr": 2.44}}, "without_it_on_the_same_k_points": {"sizes_of_spin_moments_μB": {"Cr": 2.44}}, "list_of_orders": [{"order": "the ground state's order (spins opposed in all of the Cr–Cr pairs at 4.81 Å and all at 7.10 Å)", "energy_meV_per_magnetic_atom": -1.5}, {"order": "spins opposed in half of the Cr–Cr pairs at 4.81 Å and all at 7.10 Å", "energy_meV_per_magnetic_atom": -1.2}, {"order": "spins opposed in half of the Cr–Cr pairs at 4.81 Å and none at 7.10 Å", "energy_meV_per_magnetic_atom": -1.0}, {"order": "spins opposed in all of the Cr–Cr pairs at 4.81 Å and none at 7.10 Å", "energy_meV_per_magnetic_atom": -0.8}, {"order": "parallel spins", "energy_meV_per_magnetic_atom": 0}]}, "structure": {"cell": {"a": 6.813, "b": 6.791, "c": 7.105}, "sites": [["Tl", "2a", 0, 0, 0], ["Cr", "2d", 0, 0, 0.5], ["Pa", "4l", 0, 0.5, 0.2589], ["O", "4i", 0, 0.3127, 0], ["O", "4j", 0, 0.2972, 0.5], ["O", "8o", 0.1911, 0, 0.2798]], "relaxed_in": "r²SCAN", "starting_structure": "a calculated one from the Alexandria database"}, "ground_state": {"method": "r²SCAN", "program": "dft", "energy_above_hull_meV_per_atom": 144}, "notes_on_the_results": {"notes": ["By their coarse meshes of k-points, the list's energies can be several meV off.", "Spins are opposed in all of the Cr–Cr pairs at 4.81 Å and in none at 6.79 Å.", "This is the lowest state found from seven collinear starts. The list's distances and energies, per Cr, are from rougher runs with fewer k-points, on the structure relaxed from parallel spins. With the full k-points, and relaxed only where that promised a gain, this state lies 1.5 meV per Cr below parallel spins. Relaxing this order promised next to no gain, so its structure is the one to which the parallel start relaxed. The list leaves out further states, from −0.5 up.", "Without a U, the gap in r²SCAN of a compound with moments on an open d shell can be several times too narrow."]}}